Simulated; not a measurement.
{"formula": "TaFeRh2", "space_group": "P4/mmm", "property": "optical response and colour of a metal", "method": {"name": "r²SCAN", "program": "dft", "known_error": "In our tests on 21 metals, its reflectance near 633 nm missed the measured one by 4 percentage points in the median, but by 19 to 28 in copper, TiN and AuAl₂, and in an earlier test by 38 in VN."}, "notes": ["The spectrum is that of independent particles, without local fields or spin–orbit coupling. The free electrons' damping isn't calculated, but taken as 0.1 eV. The transitions between bands are smeared by 0.1 eV, and their lifetimes, which would smooth peaks and dips, are left out.", "A reflectance is a flat surface's at normal incidence, and the colour is that of its mirror reflection in daylight. They and ε are means over polarisations. The film is free-standing and has that mean ε, and the sunlight is AM1.5G. The sphere is far smaller than the wavelength, and a value for a range is a mean over photon energy.", "These are the figures of the magnetic order that is given, and can change much with that order. The plasma energy and colour can be far off if the moments are false.", "The lowest plasmon is taken as the first energy at which ε₁ rises through zero with an ε₂ under 2, or under 5 if that zero is sharp. The strongest peak of energy loss can lie far higher. Over 8 eV ε₁ often grazes zero, so the plasmon can be many eV wide, and another zero could have counted. Its energy hasn't been tested against measurement.", "The remaining notes are on the crystal's structure and ground state.", "r²SCAN puts the magnetic metals Cr, Fe and Co too low in energy beside many of their compounds, so one that has been made can seem unstable, most of all where that element is among its competing phases.", "r²SCAN can give a metal moments that are too large, or that the real one lacks, and can choose the wrong order."], "values": {"unscreened_plasma_energy_of_free_electrons_eV": 4.82, "least_unscreened_plasma_energy_over_polarisations_eV": 4.61, "polarisation_of_plasmon_and_onset": "along c", "lowest_plasmon_eV": 10.49, "interband_onset_eV": null, "reflectance_percent": {"450 nm": 62, "550 nm": 61, "633 nm": 59, "650 nm": 58}, "permittivity_at_633_nm": {"ε1": 22, "ε2": 37}, "interband_ε2": {"0.5 eV": 23, "0.75 eV": 19, "1 eV": 18, "1.25 eV": 16, "1.5 eV": 22, "2 eV": 37, "3 eV": 28, "5 eV": 9.8}, "colour_CIELAB": {"L*": 82, "a*": -1, "b*": -1, "C*": 2}, "sunlight_absorbed_by_an_opaque_piece_percent": 42, "daylight_through_a_10_nm_film_percent": 10, "width_of_hyperbolic_range_eV": 0.0, "absorption_of_a_small_sphere_in_water_um2_per_um3": {"400 to 700 nm": 6.9, "700 to 1350 nm": 3.2}, "mean_interband_ε2_from_800_to_2500_nm": 19}, "structure": {"cell": {"a": 3.934, "c": 3.672}, "sites": [["Ta", "1a", 0, 0, 0], ["Fe", "1c", 0.5, 0.5, 0], ["Rh", "2e", 0, 0.5, 0.5]], "relaxed_in": "r²SCAN", "starting_structure": "a calculated one from the Alexandria database"}, "ground_state": {"method": "r²SCAN", "program": "dft", "energy_above_hull_meV_per_atom": 16, "magnetic_order": "ferromagnetic"}, "notes_on_the_results": {"notes": ["The free electrons' plasma energy is 4.82 eV (4.6 across c and 5.2 along c). The plasmon is given for light polarised along c, where the crystal conducts best. That polarisation's ε₁ first rises through zero at 0.87 eV, but with an ε₂ of 10 that is too damped to count as a plasmon. The lowest zero that is sharp, or has little loss, is the plasmon at 10.49 eV.", "Up to 8 eV, the mean ε₂ of the transitions between bands has a local peak of 40 at 2.4 eV. For light polarised along c, the ε₂ of the transitions between bands is already over 1 at 0.3 eV, the lowest energy that is looked at, so no onset is given. A clear window, in which it stays under 1 just above the plasmon, is looked for only where the plasmon lies under 5 eV.", "At 633 nm, depending on the polarisation, it reflects 59% across c and 57% along c, a contrast of 2 points.", "Between 0.5 and 5 eV, a small sphere of it in water absorbs with its most prominent peak at 0.85 eV, where its cross-section for each volume is 4.8 μm² per μm³ and ε is −2.2 + 10i for the polarisation that absorbs most. By 5 eV that cross-section has risen further, to 46. The sphere's plasmon needs ε₁ near −3.5 and a small ε₂.", "From 2.50 eV to 2.77 eV, ε₁ is negative for one polarisation and positive for another, and that is the widest of several such stretches. But to count as hyperbolic it has to be larger in size than ε₂ in both, and no such range is 0.05 eV wide. Within that stretch it comes nearest at 2.64 eV, where ε is −4.2 + 33i across c and 5.0 + 40i along c."]}, "run_times": {"this_property": ["r²SCAN single point with independent-particle optics (4 atoms, 3,718 k-points, 1,859-point k-mesh for the optics, 72 bands, k·p interpolation between the k-points, spin-polarised): 86 s on 4 vCPUs (AMD EPYC)."]}}